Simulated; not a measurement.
{"formula": "Pd8AuIn2", "space_group": "C2/m", "property": "Mössbauer parameters", "of": {"nucleus": "197Au"}, "method": {"name": "r²SCAN", "program": "dft", "known_error": "Those of linear gold(I) were 11 to 38% too small, and those of square-planar gold(III) up to 1.9 mm/s off, most of all where the measured one is near zero."}, "notes": ["Spin–orbit coupling is left out, which can move the gradients at and beside Au and In. In our tests it moved some heavy elements' by next to nothing, and Bi's in Bi₂Se₃ by over half.", "Where the asymmetry is near 1, the signs and Vzz's axis say little."], "structure": {"cell": {"a": 14.166, "b": 4.09, "c": 6.366, "beta": 107.5}, "sites": [["Pd", "4i", 0.0948, 0, 0.4562], ["Pd", "4i", 0.1769, 0, 0.9099], ["Pd", "4i", 0.3575, 0, 0.807], ["Pd", "4i", 0.4599, 0, 0.2744], ["Au", "2a", 0, 0, 0], ["In", "4i", 0.2792, 0, 0.3421]], "relaxed_in": "r²SCAN", "starting_structure": "a calculated one from the Alexandria database"}, "values": {"sites": {"Au": {"isomer_shift_mm_per_s": null, "quadrupole_splitting_mm_per_s": 0.26, "Vzz_1e21_V_per_m2": 2.18, "asymmetry": 0.88, "Vzz_axis": "along b"}}}, "ground_state": {"method": "r²SCAN", "program": "dft", "energy_above_hull_meV_per_atom": 36, "magnetic_order": "none"}, "notes_on_the_results": {"notes": ["The parameters are for atoms at rest. Velocities are for the γ ray of 77.3 keV. The splitting has the sign of eQVzz, for the ground level's tabulated quadrupole moment Q of +547 mb (Stone, IAEA, INDC(NDS)-0833, 2021).", "At Au the isomer shift comes out as +1.27 mm/s.", "At Au, a coarser mesh of k-points changes the quadrupole splitting by 0.02 mm/s.", "By Löwdin's projections in the DFT code, Au's d orbitals hold 9.71 electrons, and dxy + dx²−y² − (dxz + dyz)/2 − dz² is −0.02, with z along the axis of Vzz. These counts move charge from anions to cations, so they compare only between sites with like neighbours, and to about 0.03 electron. A positive imbalance makes Vzz more positive, but uneven p orbitals, which aren't counted, often outweigh it.", "The isomer shift is against a source in Pt, from the density at the nucleus by a straight line that is fitted to the measured shifts of 12 sites. It misses those by nearly a fifth of their range, so the shift isn't given as a value."]}, "run_times": {"this_property": ["r²SCAN single point with electric field gradients (11 atoms, 1,152 k-points): 33 s on 16 vCPUs (Intel Xeon).", "r²SCAN single point with electric field gradients on a coarser k-mesh as a check (11 atoms, 560 k-points): 98 s on 4 vCPUs (Intel Xeon).", "r²SCAN single point (11 atoms, 560 k-points): 21 s on 16 vCPUs (AMD EPYC).", "Together these used 21 vCPU-minutes."]}}